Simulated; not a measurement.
{"material": "amorphous Si₉₂Ge₈ oxide", "nominal_atomic_percent": {"Ge": 2.67, "O": 66.67, "Si": 30.67}, "how_its_cells_were_made": "The learned potential PET-MAD-S 1.6 cooled 6 melts of about 100 atoms (starting temperature 4200 to 4500 K) at 93 to 99 K/ps, with its pressure corrected to DFT's, to 45% of their starting temperature, and then to 300 K in a few ps. VASP, in r²SCAN+rVV10 without spin, then relaxed each glass's atoms and volume at 0 K. Springs kept the hot anions from pairing. So fast a quench leaves more disorder than a real glass has, and the composition may really crystallise or unmix.", "cell": "Number 6 of 6. One cell's values scatter about the glass's.", "atoms_in_the_cell": {"Ge": 3, "O": 66, "Si": 30}, "structure": {"method": "A learned potential's quench, last relaxed in r²SCAN+rVV10 by our DFT code.", "cubic_cell_side_angstrom": 11.43, "positions_angstrom": {"Ge": [[3.98, 5.56, 2.24], [10.56, 5.17, 3.23], [6.81, 7.78, 7.04]], "O": [[8.28, 4.15, 2.11], [6.55, 9.45, 6.41], [3.62, 7.14, 9.8], [5.51, 0.56, 3.22], [10.39, 6.27, 9.12], [9.74, 5.75, 4.64], [9.87, 7.35, 6.61], [1.2, 1.31, 3.22], [9.37, 9.11, 1.52], [9.18, 9.38, 10.31], [8.35, 0.13, 5.63], [5.05, 9.47, 2.77], [6.94, 10.65, 9.86], [4.7, 6.87, 3.15], [7.47, 6.98, 5.61], [5.21, 5.02, 1.14], [4.46, 2.31, 7.75], [10.35, 11.28, 0.25], [10.65, 1.38, 4.87], [8.38, 1.88, 3.64], [4.4, 0.39, 10.36], [2.72, 9.0, 0.07], [10.72, 3.42, 3.25], [0.75, 5.6, 2.79], [3.06, 1.06, 1.19], [9.23, 0.43, 9.33], [7.56, 10.35, 2.91], [9.66, 4.85, 11.2], [4.91, 9.32, 10.17], [0.11, 9.07, 11.36], [1.33, 3.24, 4.84], [0.36, 1.52, 9.76], [9.64, 2.23, 11.1], [6.1, 3.12, 3.27], [5.94, 10.86, 0.8], [6.55, 0.52, 7.49], [3.28, 4.56, 3.45], [6.81, 3.26, 7.53], [9.74, 6.14, 2.01], [9.11, 8.35, 4.08], [4.98, 7.73, 0.73], [1.35, 10.61, 1.69], [5.88, 1.87, 5.5], [4.99, 2.5, 0.18], [0.49, 4.15, 9.95], [5.83, 5.95, 9.97], [2.71, 5.96, 1.13], [7.09, 7.88, 2.44], [7.16, 1.78, 10.11], [7.96, 7.4, 8.34], [1.23, 7.97, 1.96], [8.86, 2.78, 6.04], [3.44, 4.05, 6.05], [3.7, 2.18, 4.17], [8.49, 10.08, 7.8], [2.67, 2.52, 10.47], [9.14, 2.96, 8.66], [1.98, 3.1, 8.09], [7.55, 6.25, 0.53], [7.29, 1.9, 1.29], [5.3, 7.09, 7.63], [8.77, 5.11, 7.36], [7.03, 4.01, 11.11], [3.95, 4.9, 8.43], [0.56, 1.69, 0.86], [0.39, 6.24, 0.06]], "Si": [[8.75, 1.9, 9.79], [7.56, 2.79, 2.61], [4.01, 8.24, 10.93], [8.76, 5.3, 1.04], [8.44, 10.45, 9.36], [8.32, 8.9, 2.75], [6.04, 10.72, 2.42], [10.94, 1.26, 11.16], [5.56, 10.7, 10.66], [5.28, 1.93, 4.02], [10.96, 5.39, 10.41], [1.56, 0.79, 1.76], [1.38, 9.2, 0.92], [9.31, 6.54, 7.93], [1.19, 6.42, 1.46], [7.46, 10.78, 6.76], [0.24, 2.34, 4.03], [5.47, 7.99, 2.28], [10.08, 9.69, 0.19], [9.06, 7.13, 5.19], [3.73, 1.59, 11.24], [3.45, 3.59, 7.6], [2.91, 3.52, 4.62], [6.57, 2.51, 11.41], [5.91, 1.97, 7.1], [1.35, 2.82, 9.57], [8.39, 3.56, 7.37], [4.67, 6.27, 8.89], [6.27, 5.42, 11.41], [9.04, 1.5, 5.07]]}}, "density": {"method": "The volume that VASP's r²SCAN+rVV10 gave after the learned potential's quench.", "known_error": "It was 4% from the measured density (root mean square) in 45 oxide glasses and dense films.", "g_per_cm3": 2.35}, "thermal_conductivity": {"method": "Calculated by the harmonic theory of Allen and Feldman, in r²SCAN+rVV10 without spin, by our plane-wave PAW DFT code. That relaxed the cell's atoms again at its volume, to 0.003 eV/Å, and found its force constants by perturbation theory, at 500 eV and Γ. They were interpolated to 4×4×4 wavevectors, with the long-ranged forces of the Born charges. A mode's diffusivity sums its couplings to the others by the heat flux, and we gave that sum's delta function a Gaussian's standard deviation of 1.5 meV, which is four spacings of the lower half of the modes. The modes have Bose–Einstein statistics, and the structure is frozen at every temperature. Anharmonicity, the long free paths of sound waves, any electrons' heat and a film's interfaces are left out.", "known_error": "It usually reads low, and it failed its check on films. For about 55 bulk oxide glasses at room temperature, it gave a median 0.8 of the measured value, and 0.65 to 1.1 for eight in ten. About a quarter of those were measured as diffusivities, which we multiplied by our own heat capacities. For 19 oxide and nitride films the median was 0.8 too, but that range was 0.5 to 1.6, and it predicted the changes between one laboratory's films no better than assuming none. In–Zn and In–Ga–Zn oxides read 0.45 to 0.75, and no oxide of Hf or Zr could be checked. Other temperatures are nearly unchecked, and the cold values can be much lower still, as Si₃N₄'s was at 100 K.", "at_300_k_w_per_m_k": 0.876, "along_x_y_and_z_at_300_k_w_per_m_k": [0.928, 0.827, 0.874], "by_temperature_w_per_m_k": {"100 K": 0.436, "150 K": 0.606, "200 K": 0.725, "250 K": 0.811, "300 K": 0.876, "400 K": 0.967, "500 K": 1.02, "600 K": 1.06}}, "dielectric_response": {"method": "Perturbation theory in r²SCAN+rVV10 by our DFT code, on a shifted 2×2×2 mesh, with the ions' part from the harmonic modes at Γ. One soft mode can dominate that part in a cell.", "known_error": "These weren't themselves checked against measurements. In 356 oxide cells both constants were a median 2% above those of a method in VASP, whose static constant erred by about 25% against measured oxides. That one was 1.6 to 1.8 times too high for five of nine films with much La or Zr, and only 0.4 to 0.6 of the four highest measured constants, those of Nb₂O₅, SrTa₂O₆, LaLuO₃ and a bismuth borate.", "electronic_dielectric_constant": 2.18, "static_dielectric_constant": 4.02, "mean_born_charges_e": {"Ge": 3.21, "O": -1.62, "Si": 3.23}}, "run_times": ["r²SCAN+rVV10 relaxation, perturbation theory with a field and Allen–Feldman sums in our DFT code (99 atoms): 798 s on 16 vCPUs (AMD EPYC)."]}